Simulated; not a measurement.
{"formula": "C10H16Ag2Br4N4", "space_group": "P2_1/c", "property": "band gap under pressure", "method": {"name": "r²SCAN+rVV10, from cells of slightly less and more volume with the shape and atoms relaxed, at 0 K", "program": "dft", "known_error": "In our tests of r²SCAN on nine mostly stiff crystals without moments, the gap's dE/d ln V was on average 1.0 eV from the measured one and its dE/dP 7 meV per GPa, though a soft crystal's error per GPa can be many times that."}, "notes": ["Its molecules, chains or layers are only weakly bound to one another, so the modulus, and any slope per GPa, is rough.", "The remaining notes are on the crystal's structure and ground state.", "r²SCAN+rVV10 puts Cu's and Ag's filled d levels too high, so such a compound's gap is typically 0.6 to 1.1 eV too narrow, and can close."], "caution": "Some of these results are doubtful; see the notes after them.", "values": {"gap_slope_with_pressure_meV_per_GPa": 42.5, "gap_slope_with_log_volume_eV": -0.67, "least_direct_gap_slope_with_log_volume_eV": -0.64, "hydrostatic_bulk_modulus_GPa": 15.9}, "structure": {"cell": {"a": 8.912, "b": 12.546, "c": 8.049, "beta": 103.83}, "sites": [["Ag", "4e", 0.0849, 0.1275, 0.0251], ["C", "4e", 0.0375, 0.5417, 0.954], ["C", "4e", 0.2202, 0.6578, 0.1572], ["C", "4e", 0.3208, 0.5101, 0.0805], ["C", "4e", 0.4346, 0.5639, 0.1913], ["C", "4e", 0.4502, 0.7334, 0.3598], ["N", "4e", 0.1885, 0.5705, 0.06], ["N", "4e", 0.3695, 0.6557, 0.2361], ["H", "4e", 0.0328, 0.1138, 0.5712], ["H", "4e", 0.054, 0.5107, 0.8328], ["H", "4e", 0.138, 0.7188, 0.1687], ["H", "4e", 0.3194, 0.0649, 0.5143], ["H", "4e", 0.4744, 0.698, 0.487], ["H", "4e", 0.3772, 0.6964, 0.8536], ["H", "4e", 0.4414, 0.2547, 0.1722], ["H", "4e", 0.4455, 0.0447, 0.2556], ["Br", "4e", 0.1836, 0.2334, 0.3217], ["Br", "4e", 0.2143, 0.5687, 0.5654]], "relaxed_in": "r²SCAN+rVV10", "starting_structure": "a measured one from the Crystallography Open Database"}, "ground_state": {"method": "r²SCAN+rVV10", "program": "dft", "energy_above_hull_meV_per_atom": 219, "band_gap_eV": 3.2, "magnetic_order": "none"}, "notes_on_the_results": {"notes": ["With 2% less and more volume (steps of 0.02 in ln V), and the shape and atoms relaxed, the pressure changes by +0.34 and −0.30 GPa, which is a bulk modulus of 15.9 GPa. Each 1% of volume changes a by 0.36%, b by 0.33% and c by 0.38%, and the angles too.", "The r²SCAN+rVV10 gap changes by +13 meV when squeezed and by −14 meV when stretched, so dE/d ln V is −0.67 eV and dE/dP is 42.5 meV per GPa.", "The least direct gap changes by +12 meV when squeezed and by −14 meV when stretched, so its dE/d ln V is −0.64 eV and its dE/dP is 40.5 meV per GPa.", "A slope of under 1 eV in the volume is within the method's error, so even its sign is unsure."]}, "run_times": {"this_property": ["r²SCAN+rVV10 relaxation in a fixed cell, 9 runs (72 atoms, 48 k-points): from 60 s (4 steps) to 3.4 min (8 steps) on 16 vCPUs, summing to 20 min.", "r²SCAN+rVV10 single point with band energies, 3 runs (72 atoms, 12 k-points, bands at 25 k-points): 15 to 60 s each on 16 vCPUs, summing to 1.9 min.", "Together these used 5.7 vCPU-hours."]}}